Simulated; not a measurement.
{"material": "amorphous Ti₀.₈Si₀.₂O₁.₇₁N₀.₁₉ on 4H-SiC", "family": "amorphous insulators on GaN and silicon carbide", "design": {"channel": "4H-SiC", "host": "Ti", "guest": "Si", "share": 0.2, "nitrogen": 0.1}, "what": "one periodic stack of amorphous Ti₀.₈Si₀.₂O₁.₇₁N₀.₁₉ and 4H-SiC(0001), with two interfaces", "formula": "Ti28C120H24N8O70Si127", "method": "Quenched from the melt with the learned potential PET-MAD, and partly relaxed in r²SCAN with the channel's inner planes held. The barriers use this stack's line-up, HSE06 edges for the channel, and dielectric-dependent PBE0 edges for the vibrating glass. The channel is two mirrored halves, whose backs are capped with hydrogen and face each other across a gap.", "check_against_measurements": {"summary": "Barriers for holes were compared with 18 photoemission values from three groups, mostly of simple oxides on GaN. A change of insulator within one group's values was 0.63 eV off, against 1.03 eV for predicting no change, but among the metal oxides alone it was hardly better than predicting no change. Barriers for electrons failed the same check (1.6 eV off, no better than no change), and oxynitrides, the interface's own dipole and the other properties are unchecked.", "properties": {"barrier for holes": {"bar": "missed, with an error in a change of 0.63 eV, where 0.5 was allowed and predicting no change gives 1.03", "least_change_taken_as_resolved": "0.65 eV"}}, "failed": {"barrier for electrons": "an error in a change of 1.63 eV, against a bar of 0.50 and 1.60 for predicting no change"}}, "known_limit": "Against 12 measured cases on GaN and SiC, ten of this method's conduction edges were within about 0.8 eV, as often high as low. MgO's was about 3 eV too low, and that of an oxide of Al and Ti 1.5 eV too high. So a change in the barrier for electrons between insulators was no better than predicting none.", "caveats": ["By our own rule, a cell is partly crystallised if its cations' strongest Bragg peak is over half a perfect crystal's. Glassy ones have 0.15 to 0.4 of it, and some lie between.", "The hybrid's gaps of these glasses can miss those of real films by about 2 eV either way. Silica's is 9.9 eV against a measured 8.9 (Afanas'ev and Stesmans, 2000), and MgO's barriers on GaN are 2.3 eV for holes and 0.1 for electrons, against a measured 1.2 and 2.8 (Supardan and colleagues, 2019)."], "quench_ps": 13.8, "partly_crystallised": false, "strongest_bragg_peak_of_the_cations": 0.247, "barriers_ev": {"electrons": -0.529, "holes": 2.052}, "r2scan_gap_at_one_k_point_ev": 1.298, "largest_force_left_ev_angstrom": 0.12, "structure_from_learned_potential": {"lattice_angstrom": [[9.228, 5.328, 0.0], [-9.228, 5.328, 0.0], [0.0, 0.0, 44.32]], "sites_fractional": [["Si", 0.9928, 0.4994, 0.6194], ["Si", 0.1638, 0.8334, 0.6177], ["Si", 0.997, 0.0064, 0.6235], ["Si", 0.1686, 0.3369, 0.6176], ["Si", 0.332, 0.6674, 0.6176], ["Si", 0.331, 0.1638, 0.6194], ["Si", 0.4966, 0.501, 0.6154], ["Si", 0.6617, 0.8367, 0.6194], ["Si", 0.4963, 0.9995, 0.619], ["Si", 0.6609, 0.335, 0.6176], ["Si", 0.8263, 0.6674, 0.6184], ["Si", 0.8301, 0.168, 0.618], ["C", 0.1622, 0.6648, 0.6049], ["C", 0.3313, 0.9993, 0.6037], ["C", 0.1646, 0.1664, 0.6055], ["C", 0.331, 0.5017, 0.6028], ["C", 0.4969, 0.8349, 0.6038], ["C", 0.4945, 0.3317, 0.6034], ["C", 0.6634, 0.6706, 0.6037], ["C", 0.8312, 0.0008, 0.6052], ["C", 0.663, 0.1678, 0.6048], ["C", 0.8295, 0.5014, 0.604], ["C", 0.9958, 0.8366, 0.6065], ["C", 0.9989, 0.3356, 0.6044], ["Si", 0.1657, 0.666, 0.5618], ["Si", 0.3332, 1.0, 0.5616], ["Si", 0.1658, 0.1658, 0.5624], ["Si", 0.3327, 0.5001, 0.5608], ["Si", 0.4997, 0.8338, 0.5615], ["Si", 0.4986, 0.3324, 0.5612], ["Si", 0.6665, 0.668, 0.5614], ["Si", 0.8335, 0.9999, 0.5624], ["Si", 0.6658, 0.1665, 0.5618], ["Si", 0.8329, 0.5003, 0.5616], ["Si", 0.9991, 0.8349, 0.5626], ["Si", 0.9999, 0.3339, 0.5618], ["C", 0.1667, 0.5, 0.5474], ["C", 0.3333, 0.8333, 0.5474], ["C", 0.1667, 1.0, 0.5474], ["C", 0.3333, 0.3333, 0.5474], ["C", 0.5, 0.6667, 0.5474], ["C", 0.5, 0.1667, 0.5474], ["C", 0.6667, 0.5, 0.5474], ["C", 0.8333, 0.8333, 0.5474], ["C", 0.6667, 1.0, 0.5474], ["C", 0.8333, 0.3333, 0.5474], ["C", 0.0, 0.6667, 0.5474], ["C", 0.0, 0.1667, 0.5474], ["Si", 0.1667, 0.5, 0.5047], ["Si", 0.3333, 0.8333, 0.5047], ["Si", 0.1667, 1.0, 0.5047], ["Si", 0.3333, 0.3333, 0.5047], ["Si", 0.5, 0.6667, 0.5047], ["Si", 0.5, 0.1667, 0.5047], ["Si", 0.6667, 0.5, 0.5047], ["Si", 0.8333, 0.8333, 0.5047], ["Si", 0.6667, 1.0, 0.5047], ["Si", 0.8333, 0.3333, 0.5047], ["Si", 0.0, 0.6667, 0.5047], ["Si", 0.0, 0.1667, 0.5047], ["C", 0.1667, 0.6667, 0.4905], ["C", 0.3333, 0.0, 0.4905], ["C", 0.1667, 0.1667, 0.4905], ["C", 0.3333, 0.5, 0.4905], ["C", 0.5, 0.8333, 0.4905], ["C", 0.5, 0.3333, 0.4905], ["C", 0.6667, 0.6667, 0.4905], ["C", 0.8333, 0.0, 0.4905], ["C", 0.6667, 0.1667, 0.4905], ["C", 0.8333, 0.5, 0.4905], ["C", 0.0, 0.8333, 0.4905], ["C", 0.0, 0.3333, 0.4905], ["Si", 0.1667, 0.6667, 0.4479], ["Si", 0.3333, 0.0, 0.4479], ["Si", 0.1667, 0.1667, 0.4479], ["Si", 0.3333, 0.5, 0.4479], ["Si", 0.5, 0.8333, 0.4479], ["Si", 0.5, 0.3333, 0.4479], ["Si", 0.6667, 0.6667, 0.4479], ["Si", 0.8333, 0.0, 0.4479], ["Si", 0.6667, 0.1667, 0.4479], ["Si", 0.8333, 0.5, 0.4479], ["Si", 0.0, 0.8333, 0.4479], ["Si", 0.0, 0.3333, 0.4479], ["C", 1.0, 0.5, 0.4338], ["C", 0.1667, 0.8333, 0.4338], ["C", 0.0, 0.0, 0.4338], ["C", 0.1667, 0.3333, 0.4338], ["C", 0.3333, 0.6667, 0.4338], ["C", 0.3333, 0.1667, 0.4338], ["C", 0.5, 0.5, 0.4338], ["C", 0.6667, 0.8333, 0.4338], ["C", 0.5, 1.0, 0.4338], ["C", 0.6667, 0.3333, 0.4338], ["C", 0.8333, 0.6667, 0.4338], ["C", 0.8333, 0.1667, 0.4338], ["Si", 1.0, 0.5, 0.3911], ["Si", 0.1667, 0.8333, 0.3911], ["Si", 0.0, 0.0, 0.3911], ["Si", 0.1667, 0.3333, 0.3911], ["Si", 0.3333, 0.6667, 0.3911], ["Si", 0.3333, 0.1667, 0.3911], ["Si", 0.5, 0.5, 0.3911], ["Si", 0.6667, 0.8333, 0.3911], ["Si", 0.5, 1.0, 0.3911], ["Si", 0.6667, 0.3333, 0.3911], ["Si", 0.8333, 0.6667, 0.3911], ["Si", 0.8333, 0.1667, 0.3911], ["C", 0.1667, 0.6667, 0.3769], ["C", 0.3333, 0.0, 0.3769], ["C", 0.1667, 0.1667, 0.3769], ["C", 0.3333, 0.5, 0.3769], ["C", 0.5, 0.8333, 0.3769], ["C", 0.5, 0.3333, 0.3769], ["C", 0.6667, 0.6667, 0.3769], ["C", 0.8333, 0.0, 0.3769], ["C", 0.6667, 0.1667, 0.3769], ["C", 0.8333, 0.5, 0.3769], ["C", 0.0, 0.8333, 0.3769], ["C", 0.0, 0.3333, 0.3769], ["H", 0.1667, 0.6667, 0.3527], ["H", 0.3333, 0.0, 0.3527], ["H", 0.1667, 0.1667, 0.3527], ["H", 0.3333, 0.5, 0.3527], ["H", 0.5, 0.8333, 0.3527], ["H", 0.5, 0.3333, 0.3527], ["H", 0.6667, 0.6667, 0.3527], ["H", 0.8333, 0.0, 0.3527], ["H", 0.6667, 0.1667, 0.3527], ["H", 0.8333, 0.5, 0.3527], ["H", 0.0, 0.8333, 0.3527], ["H", 0.0, 0.3333, 0.3527], ["Si", 0.0004, 0.4988, 0.9995], ["Si", 0.1637, 0.8371, 0.9994], ["Si", 0.0006, 0.0018, 0.0006], ["Si", 0.1659, 0.3358, 0.9993], ["Si", 0.3404, 0.6727, 0.9998], ["Si", 0.3377, 0.1658, 0.0003], ["Si", 0.4922, 0.4948, 0.0003], ["Si", 0.6696, 0.8349, 0.9998], ["Si", 0.4991, 0.9985, 0.0011], ["Si", 0.6659, 0.3347, 0.9998], ["Si", 0.8269, 0.6632, 0.0011], ["Si", 0.836, 0.1686, 0.0009], ["C", 0.1679, 0.6693, 0.0122], ["C", 0.3325, 0.9986, 0.0151], ["C", 0.1693, 0.169, 0.0132], ["C", 0.3311, 0.5008, 0.0142], ["C", 0.5049, 0.8363, 0.015], ["C", 0.5002, 0.3342, 0.0147], ["C", 0.6607, 0.6633, 0.0143], ["C", 0.8348, 0.0014, 0.0144], ["C", 0.6671, 0.1678, 0.0135], ["C", 0.8343, 0.5001, 0.0138], ["C", 0.9957, 0.832, 0.0143], ["C", 0.0016, 0.3347, 0.0151], ["Si", 0.1669, 0.6672, 0.056], ["Si", 0.333, 0.9996, 0.0571], ["Si", 0.1672, 0.1673, 0.0564], ["Si", 0.3328, 0.5, 0.0568], ["Si", 0.501, 0.8338, 0.057], ["Si", 0.5001, 0.3336, 0.057], ["Si", 0.665, 0.6658, 0.0569], ["Si", 0.8335, 0.0001, 0.0569], ["Si", 0.6667, 0.1669, 0.0566], ["Si", 0.8337, 0.4999, 0.0567], ["Si", 0.9994, 0.8331, 0.0568], ["Si", 0.0007, 0.3337, 0.0571], ["C", 0.1667, 0.5, 0.0709], ["C", 0.3333, 0.8333, 0.0709], ["C", 0.1667, 1.0, 0.0709], ["C", 0.3333, 0.3333, 0.0709], ["C", 0.5, 0.6667, 0.0709], ["C", 0.5, 0.1667, 0.0709], ["C", 0.6667, 0.5, 0.0709], ["C", 0.8333, 0.8333, 0.0709], ["C", 0.6667, 1.0, 0.0709], ["C", 0.8333, 0.3333, 0.0709], ["C", 0.0, 0.6667, 0.0709], ["C", 0.0, 0.1667, 0.0709], ["Si", 0.1667, 0.5, 0.1136], ["Si", 0.3333, 0.8333, 0.1136], ["Si", 0.1667, 1.0, 0.1136], ["Si", 0.3333, 0.3333, 0.1136], ["Si", 0.5, 0.6667, 0.1136], ["Si", 0.5, 0.1667, 0.1136], ["Si", 0.6667, 0.5, 0.1136], ["Si", 0.8333, 0.8333, 0.1136], ["Si", 0.6667, 1.0, 0.1136], ["Si", 0.8333, 0.3333, 0.1136], ["Si", 0.0, 0.6667, 0.1136], ["Si", 0.0, 0.1667, 0.1136], ["C", 0.1667, 0.6667, 0.1279], ["C", 0.3333, 0.0, 0.1279], ["C", 0.1667, 0.1667, 0.1279], ["C", 0.3333, 0.5, 0.1279], ["C", 0.5, 0.8333, 0.1279], ["C", 0.5, 0.3333, 0.1279], ["C", 0.6667, 0.6667, 0.1279], ["C", 0.8333, 0.0, 0.1279], ["C", 0.6667, 0.1667, 0.1279], ["C", 0.8333, 0.5, 0.1279], ["C", 0.0, 0.8333, 0.1279], ["C", 0.0, 0.3333, 0.1279], ["Si", 0.1667, 0.6667, 0.1704], ["Si", 0.3333, 0.0, 0.1704], ["Si", 0.1667, 0.1667, 0.1704], ["Si", 0.3333, 0.5, 0.1704], ["Si", 0.5, 0.8333, 0.1704], ["Si", 0.5, 0.3333, 0.1704], ["Si", 0.6667, 0.6667, 0.1704], ["Si", 0.8333, 0.0, 0.1704], ["Si", 0.6667, 0.1667, 0.1704], ["Si", 0.8333, 0.5, 0.1704], ["Si", 0.0, 0.8333, 0.1704], ["Si", 0.0, 0.3333, 0.1704], ["C", 1.0, 0.5, 0.1845], ["C", 0.1667, 0.8333, 0.1845], ["C", 0.0, 0.0, 0.1845], ["C", 0.1667, 0.3333, 0.1845], ["C", 0.3333, 0.6667, 0.1845], ["C", 0.3333, 0.1667, 0.1845], ["C", 0.5, 0.5, 0.1845], ["C", 0.6667, 0.8333, 0.1845], ["C", 0.5, 1.0, 0.1845], ["C", 0.6667, 0.3333, 0.1845], ["C", 0.8333, 0.6667, 0.1845], ["C", 0.8333, 0.1667, 0.1845], ["Si", 1.0, 0.5, 0.2272], ["Si", 0.1667, 0.8333, 0.2272], ["Si", 0.0, 0.0, 0.2272], ["Si", 0.1667, 0.3333, 0.2272], ["Si", 0.3333, 0.6667, 0.2272], ["Si", 0.3333, 0.1667, 0.2272], ["Si", 0.5, 0.5, 0.2272], ["Si", 0.6667, 0.8333, 0.2272], ["Si", 0.5, 1.0, 0.2272], ["Si", 0.6667, 0.3333, 0.2272], ["Si", 0.8333, 0.6667, 0.2272], ["Si", 0.8333, 0.1667, 0.2272], ["C", 0.1667, 0.6667, 0.2415], ["C", 0.3333, 0.0, 0.2415], ["C", 0.1667, 0.1667, 0.2415], ["C", 0.3333, 0.5, 0.2415], ["C", 0.5, 0.8333, 0.2415], ["C", 0.5, 0.3333, 0.2415], ["C", 0.6667, 0.6667, 0.2415], ["C", 0.8333, 0.0, 0.2415], ["C", 0.6667, 0.1667, 0.2415], ["C", 0.8333, 0.5, 0.2415], ["C", 0.0, 0.8333, 0.2415], ["C", 0.0, 0.3333, 0.2415], ["H", 0.1667, 0.6667, 0.2656], ["H", 0.3333, 0.0, 0.2656], ["H", 0.1667, 0.1667, 0.2656], ["H", 0.3333, 0.5, 0.2656], ["H", 0.5, 0.8333, 0.2656], ["H", 0.5, 0.3333, 0.2656], ["H", 0.6667, 0.6667, 0.2656], ["H", 0.8333, 0.0, 0.2656], ["H", 0.6667, 0.1667, 0.2656], ["H", 0.8333, 0.5, 0.2656], ["H", 0.0, 0.8333, 0.2656], ["H", 0.0, 0.3333, 0.2656], ["N", 0.934, 0.0485, 0.8236], ["O", 0.2368, 0.6593, 0.756], ["O", 0.4627, 0.7047, 0.7061], ["O", 0.3197, 0.6978, 0.8622], ["O", 0.6587, 0.3435, 0.9633], ["O", 0.9197, 0.8144, 0.9208], ["Ti", 0.9607, 0.7106, 0.8841], ["O", 0.5121, 0.8057, 0.7712], ["O", 0.9749, 0.4948, 0.6562], ["O", 0.4782, 0.1778, 0.8032], ["O", 0.3016, 0.8513, 0.9109], ["O", 0.5007, 0.3218, 0.7512], ["Ti", 0.0864, 0.2236, 0.8378], ["O", 0.0699, 0.6328, 0.707], ["O", 0.7325, 0.2526, 0.8048], ["Si", 0.4861, 0.458, 0.7406], ["Ti", 0.5868, 0.1683, 0.8398], ["O", 0.3041, 0.8187, 0.8049], ["Si", 0.99, 0.3294, 0.9477], ["Ti", 0.625, 0.2843, 0.7714], ["O", 0.4907, 0.9928, 0.6562], ["O", 0.4782, 0.5448, 0.8611], ["O", 0.4688, 0.1539, 0.9134], ["Ti", 0.5353, 0.3331, 0.9329], ["O", 0.5568, 0.8836, 0.9025], ["Ti", 0.0, 0.2044, 0.6749], ["O", 0.3432, 0.6615, 0.6544], ["Ti", 0.3127, 0.1717, 0.8206], ["Ti", 0.3685, 0.5353, 0.6806], ["N", 0.3442, 0.3156, 0.9134], ["N", 0.1606, 0.8647, 0.9613], ["O", 0.3343, 0.1424, 0.656], ["O", 0.4741, 0.2846, 0.8543], ["Ti", 0.7492, 0.6267, 0.7876], ["O", 0.4848, 0.9853, 0.9642], ["Ti", 0.9913, 0.9734, 0.7137], ["O", 0.9932, 0.473, 0.9627], ["O", 0.6523, 0.5207, 0.8187], ["Ti", 0.6097, 0.4898, 0.8618], ["N", 0.2235, 0.2765, 0.8062], ["O", 0.1778, 0.3482, 0.6549], ["O", 0.7764, 0.8185, 0.7853], ["Ti", 0.9312, 0.3704, 0.8752], ["O", 0.1748, 0.9884, 0.8089], ["Si", 0.7594, 0.7459, 0.9412], ["O", 0.8126, 0.8322, 0.7232], ["Ti", 0.3481, 0.9916, 0.9403], ["O", 0.7387, 0.2916, 0.8655], ["Ti", 0.8634, 0.2113, 0.7384], ["O", 0.8602, 0.186, 0.9644], ["Ti", 0.9823, 0.9469, 0.7919], ["O", 0.6397, 0.0246, 0.8357], ["O", 0.3073, 0.5696, 0.8016], ["O", 0.6482, 0.8465, 0.6561], ["Ti", 0.681, 0.8552, 0.7498], ["O", 0.8052, 0.6558, 0.9643], ["O", 0.6896, 0.2097, 0.7447], ["Si", 0.9362, 0.4897, 0.6921], ["O", 0.9793, 0.1449, 0.7161], ["O", 0.4598, 0.4666, 0.9622], ["Ti", 0.1251, 0.7821, 0.818], ["O", 0.786, 0.0465, 0.7692], ["O", 0.0419, 0.0125, 0.7556], ["O", 0.1709, 0.8347, 0.6544], ["O", 0.6716, 0.9759, 0.7164], ["O", 0.6295, 0.6753, 0.9173], ["Ti", 0.9195, 0.4192, 0.7967], ["Ti", 0.5198, 0.7577, 0.9333], ["O", 0.9438, 0.292, 0.8319], ["O", 0.3583, 0.1648, 0.9639], ["O", 0.9487, 0.3061, 0.9125], ["O", 0.0023, 0.001, 0.9633], ["O", 0.3743, 0.6882, 0.9641], ["O", 0.4946, 0.5005, 0.6522], ["O", 0.3415, 0.5584, 0.9169], ["Ti", 0.2062, 0.4064, 0.7787], ["O", 0.1954, 0.1487, 0.8573], ["Si", 0.3158, 0.4191, 0.9385], ["O", 0.7964, 0.4759, 0.7745], ["Si", 0.0689, 0.9281, 0.9411], ["N", 0.9991, 0.3408, 0.7697], ["O", 0.3636, 0.8755, 0.704], ["Ti", 0.3229, 0.1713, 0.8891], ["N", 0.9969, 0.0384, 0.6623], ["O", 0.798, 0.6513, 0.6551], ["O", 0.1811, 0.0177, 0.9145], ["O", 0.9573, 0.7529, 0.7964], ["Si", 0.3497, 0.7225, 0.7843], ["Ti", 0.6609, 0.4963, 0.6764], ["O", 0.3239, 0.4212, 0.749], ["O", 0.8382, 0.1786, 0.6546], ["Ti", 0.3158, 0.5377, 0.8745], ["Ti", 0.7992, 0.1014, 0.8109], ["O", 0.1034, 0.8134, 0.8576], ["O", 0.8016, 0.6569, 0.8652], ["N", 0.685, 0.8323, 0.9612], ["N", 0.1587, 0.3478, 0.9593], ["O", 0.1376, 0.3824, 0.8685], ["O", 0.9775, 0.5492, 0.8869], ["O", 0.7908, 0.4932, 0.7024], ["O", 0.502, 0.4748, 0.7043], ["O", 0.6399, 0.4421, 0.9023], ["Ti", 0.2896, 0.9768, 0.6794], ["Ti", 0.2529, 0.677, 0.7156], ["O", 0.1609, 0.9705, 0.7059], ["O", 0.6481, 0.3476, 0.6543], ["O", 0.6096, 0.6026, 0.7573], ["O", 0.4119, 0.0292, 0.8585], ["Ti", 0.4125, 0.8779, 0.879], ["Ti", 0.5474, 0.8868, 0.6857], ["O", 0.0349, 0.5777, 0.8181], ["O", 0.9182, 0.3386, 0.7055], ["O", 0.2156, 0.4901, 0.7034]]}, "structure_after_r2scan": {"lattice_angstrom": [[9.228, 5.328, 0.0], [-9.228, 5.328, 0.0], [0.0, 0.0, 44.32]], "sites_fractional": [["Si", 0.9947, 0.498, 0.6194], ["Si", 0.1649, 0.8313, 0.6175], ["Si", 0.9987, 0.0041, 0.6219], ["Si", 0.1695, 0.3347, 0.6174], ["Si", 0.3333, 0.6649, 0.6176], ["Si", 0.332, 0.1612, 0.6192], ["Si", 0.4982, 0.4991, 0.6153], ["Si", 0.6629, 0.8349, 0.6187], ["Si", 0.4972, 0.9973, 0.6187], ["Si", 0.6625, 0.3335, 0.6174], ["Si", 0.8275, 0.6653, 0.6181], ["Si", 0.8325, 0.1669, 0.6182], ["C", 0.1637, 0.6632, 0.605], ["C", 0.332, 0.9972, 0.6036], ["C", 0.1667, 0.1654, 0.6051], ["C", 0.3323, 0.4998, 0.6028], ["C", 0.4975, 0.8329, 0.6037], ["C", 0.4958, 0.3299, 0.6035], ["C", 0.6647, 0.669, 0.6036], ["C", 0.832, 0.9995, 0.6049], ["C", 0.6645, 0.1663, 0.6051], ["C", 0.8312, 0.4999, 0.6041], ["C", 0.9971, 0.8342, 0.6061], ["C", 0.0001, 0.3344, 0.6045], ["Si", 0.166, 0.6657, 0.5619], ["Si", 0.3333, 0.9996, 0.5615], ["Si", 0.1665, 0.1658, 0.5622], ["Si", 0.3329, 0.4998, 0.5609], ["Si", 0.4995, 0.8334, 0.5615], ["Si", 0.4986, 0.332, 0.5612], ["Si", 0.6666, 0.6678, 0.5613], ["Si", 0.8335, 0.9997, 0.5621], ["Si", 0.6661, 0.1663, 0.5619], ["Si", 0.8332, 0.5, 0.5616], ["Si", 0.9992, 0.8341, 0.5624], ["Si", 0.0001, 0.3338, 0.5618], ["C", 0.1667, 0.5, 0.5474], ["C", 0.3333, 0.8333, 0.5474], ["C", 0.1667, 1.0, 0.5474], ["C", 0.3333, 0.3333, 0.5474], ["C", 0.5, 0.6667, 0.5474], ["C", 0.5, 0.1667, 0.5474], ["C", 0.6667, 0.5, 0.5474], ["C", 0.8333, 0.8333, 0.5474], ["C", 0.6667, 1.0, 0.5474], ["C", 0.8333, 0.3333, 0.5474], ["C", 0.0, 0.6667, 0.5474], ["C", 0.0, 0.1667, 0.5474], ["Si", 0.1667, 0.5, 0.5047], ["Si", 0.3333, 0.8333, 0.5047], ["Si", 0.1667, 1.0, 0.5047], ["Si", 0.3333, 0.3333, 0.5047], ["Si", 0.5, 0.6667, 0.5047], ["Si", 0.5, 0.1667, 0.5047], ["Si", 0.6667, 0.5, 0.5047], ["Si", 0.8333, 0.8333, 0.5047], ["Si", 0.6667, 1.0, 0.5047], ["Si", 0.8333, 0.3333, 0.5047], ["Si", 0.0, 0.6667, 0.5047], ["Si", 0.0, 0.1667, 0.5047], ["C", 0.1667, 0.6667, 0.4905], ["C", 0.3333, 0.0, 0.4905], ["C", 0.1667, 0.1667, 0.4905], ["C", 0.3333, 0.5, 0.4905], ["C", 0.5, 0.8333, 0.4905], ["C", 0.5, 0.3333, 0.4905], ["C", 0.6667, 0.6667, 0.4905], ["C", 0.8333, 0.0, 0.4905], ["C", 0.6667, 0.1667, 0.4905], ["C", 0.8333, 0.5, 0.4905], ["C", 0.0, 0.8333, 0.4905], ["C", 0.0, 0.3333, 0.4905], ["Si", 0.1667, 0.6667, 0.4479], ["Si", 0.3333, 0.0, 0.4479], ["Si", 0.1667, 0.1667, 0.4479], ["Si", 0.3333, 0.5, 0.4479], ["Si", 0.5, 0.8333, 0.4479], ["Si", 0.5, 0.3333, 0.4479], ["Si", 0.6667, 0.6667, 0.4479], ["Si", 0.8333, 0.0, 0.4479], ["Si", 0.6667, 0.1667, 0.4479], ["Si", 0.8333, 0.5, 0.4479], ["Si", 0.0, 0.8333, 0.4479], ["Si", 0.0, 0.3333, 0.4479], ["C", 1.0, 0.5, 0.4338], ["C", 0.1667, 0.8333, 0.4338], ["C", 0.0, 0.0, 0.4338], ["C", 0.1667, 0.3333, 0.4338], ["C", 0.3333, 0.6667, 0.4338], ["C", 0.3333, 0.1667, 0.4338], ["C", 0.5, 0.5, 0.4338], ["C", 0.6667, 0.8333, 0.4338], ["C", 0.5, 1.0, 0.4338], ["C", 0.6667, 0.3333, 0.4338], ["C", 0.8333, 0.6667, 0.4338], ["C", 0.8333, 0.1667, 0.4338], ["Si", 1.0, 0.5, 0.3911], ["Si", 0.1667, 0.8333, 0.3911], ["Si", 0.0, 0.0, 0.3911], ["Si", 0.1667, 0.3333, 0.3911], ["Si", 0.3333, 0.6667, 0.3911], ["Si", 0.3333, 0.1667, 0.3911], ["Si", 0.5, 0.5, 0.3911], ["Si", 0.6667, 0.8333, 0.3911], ["Si", 0.5, 1.0, 0.3911], ["Si", 0.6667, 0.3333, 0.3911], ["Si", 0.8333, 0.6667, 0.3911], ["Si", 0.8333, 0.1667, 0.3911], ["C", 0.1667, 0.6667, 0.3769], ["C", 0.3333, 0.0, 0.3769], ["C", 0.1667, 0.1667, 0.3769], ["C", 0.3333, 0.5, 0.3769], ["C", 0.5, 0.8333, 0.3769], ["C", 0.5, 0.3333, 0.3769], ["C", 0.6667, 0.6667, 0.3769], ["C", 0.8333, 0.0, 0.3769], ["C", 0.6667, 0.1667, 0.3769], ["C", 0.8333, 0.5, 0.3769], ["C", 0.0, 0.8333, 0.3769], ["C", 0.0, 0.3333, 0.3769], ["H", 0.1667, 0.6667, 0.3527], ["H", 0.3333, 0.0, 0.3527], ["H", 0.1667, 0.1667, 0.3527], ["H", 0.3333, 0.5, 0.3527], ["H", 0.5, 0.8333, 0.3527], ["H", 0.5, 0.3333, 0.3527], ["H", 0.6667, 0.6667, 0.3527], ["H", 0.8333, 0.0, 0.3527], ["H", 0.6667, 0.1667, 0.3527], ["H", 0.8333, 0.5, 0.3527], ["H", 0.0, 0.8333, 0.3527], ["H", 0.0, 0.3333, 0.3527], ["Si", 0.001, 0.4983, 0.9993], ["Si", 0.1655, 0.8357, 0.9991], ["Si", 0.003, 0.0023, 0.0007], ["Si", 0.1672, 0.3357, 0.9992], ["Si", 0.3421, 0.6723, 0.9993], ["Si", 0.3395, 0.1653, 0.0], ["Si", 0.4935, 0.4944, 0.0004], ["Si", 0.6715, 0.8345, 0.9998], ["Si", 0.5009, 0.998, 0.001], ["Si", 0.6676, 0.3341, 0.0003], ["Si", 0.8285, 0.6627, 0.0011], ["Si", 0.8371, 0.1685, 0.0006], ["C", 0.1692, 0.6681, 0.0119], ["C", 0.3338, 0.9979, 0.0149], ["C", 0.1711, 0.1692, 0.0131], ["C", 0.3324, 0.5007, 0.014], ["C", 0.5059, 0.8356, 0.0148], ["C", 0.5014, 0.3339, 0.0147], ["C", 0.6622, 0.6628, 0.0142], ["C", 0.8366, 0.0017, 0.0141], ["C", 0.6684, 0.1669, 0.0136], ["C", 0.8358, 0.5002, 0.0139], ["C", 0.9974, 0.8319, 0.0141], ["C", 0.0024, 0.3344, 0.0149], ["Si", 0.1672, 0.667, 0.0559], ["Si", 0.3331, 0.9994, 0.0569], ["Si", 0.1676, 0.1675, 0.0564], ["Si", 0.3329, 0.5, 0.0567], ["Si", 0.5012, 0.8337, 0.0569], ["Si", 0.5001, 0.3335, 0.057], ["Si", 0.665, 0.6655, 0.0568], ["Si", 0.8337, 0.0002, 0.0568], ["Si", 0.6669, 0.1666, 0.0566], ["Si", 0.8339, 0.5, 0.0567], ["Si", 0.9996, 0.833, 0.0567], ["Si", 0.0008, 0.3336, 0.057], ["C", 0.1667, 0.5, 0.0709], ["C", 0.3333, 0.8333, 0.0709], ["C", 0.1667, 1.0, 0.0709], ["C", 0.3333, 0.3333, 0.0709], ["C", 0.5, 0.6667, 0.0709], ["C", 0.5, 0.1667, 0.0709], ["C", 0.6667, 0.5, 0.0709], ["C", 0.8333, 0.8333, 0.0709], ["C", 0.6667, 1.0, 0.0709], ["C", 0.8333, 0.3333, 0.0709], ["C", 0.0, 0.6667, 0.0709], ["C", 0.0, 0.1667, 0.0709], ["Si", 0.1667, 0.5, 0.1136], ["Si", 0.3333, 0.8333, 0.1136], ["Si", 0.1667, 1.0, 0.1136], ["Si", 0.3333, 0.3333, 0.1136], ["Si", 0.5, 0.6667, 0.1136], ["Si", 0.5, 0.1667, 0.1136], ["Si", 0.6667, 0.5, 0.1136], ["Si", 0.8333, 0.8333, 0.1136], ["Si", 0.6667, 1.0, 0.1136], ["Si", 0.8333, 0.3333, 0.1136], ["Si", 0.0, 0.6667, 0.1136], ["Si", 0.0, 0.1667, 0.1136], ["C", 0.1667, 0.6667, 0.1279], ["C", 0.3333, 0.0, 0.1279], ["C", 0.1667, 0.1667, 0.1279], ["C", 0.3333, 0.5, 0.1279], ["C", 0.5, 0.8333, 0.1279], ["C", 0.5, 0.3333, 0.1279], ["C", 0.6667, 0.6667, 0.1279], ["C", 0.8333, 0.0, 0.1279], ["C", 0.6667, 0.1667, 0.1279], ["C", 0.8333, 0.5, 0.1279], ["C", 0.0, 0.8333, 0.1279], ["C", 0.0, 0.3333, 0.1279], ["Si", 0.1667, 0.6667, 0.1704], ["Si", 0.3333, 0.0, 0.1704], ["Si", 0.1667, 0.1667, 0.1704], ["Si", 0.3333, 0.5, 0.1704], ["Si", 0.5, 0.8333, 0.1704], ["Si", 0.5, 0.3333, 0.1704], ["Si", 0.6667, 0.6667, 0.1704], ["Si", 0.8333, 0.0, 0.1704], ["Si", 0.6667, 0.1667, 0.1704], ["Si", 0.8333, 0.5, 0.1704], ["Si", 0.0, 0.8333, 0.1704], ["Si", 0.0, 0.3333, 0.1704], ["C", 1.0, 0.5, 0.1845], ["C", 0.1667, 0.8333, 0.1845], ["C", 0.0, 0.0, 0.1845], ["C", 0.1667, 0.3333, 0.1845], ["C", 0.3333, 0.6667, 0.1845], ["C", 0.3333, 0.1667, 0.1845], ["C", 0.5, 0.5, 0.1845], ["C", 0.6667, 0.8333, 0.1845], ["C", 0.5, 1.0, 0.1845], ["C", 0.6667, 0.3333, 0.1845], ["C", 0.8333, 0.6667, 0.1845], ["C", 0.8333, 0.1667, 0.1845], ["Si", 1.0, 0.5, 0.2272], ["Si", 0.1667, 0.8333, 0.2272], ["Si", 0.0, 0.0, 0.2272], ["Si", 0.1667, 0.3333, 0.2272], ["Si", 0.3333, 0.6667, 0.2272], ["Si", 0.3333, 0.1667, 0.2272], ["Si", 0.5, 0.5, 0.2272], ["Si", 0.6667, 0.8333, 0.2272], ["Si", 0.5, 1.0, 0.2272], ["Si", 0.6667, 0.3333, 0.2272], ["Si", 0.8333, 0.6667, 0.2272], ["Si", 0.8333, 0.1667, 0.2272], ["C", 0.1667, 0.6667, 0.2415], ["C", 0.3333, 0.0, 0.2415], ["C", 0.1667, 0.1667, 0.2415], ["C", 0.3333, 0.5, 0.2415], ["C", 0.5, 0.8333, 0.2415], ["C", 0.5, 0.3333, 0.2415], ["C", 0.6667, 0.6667, 0.2415], ["C", 0.8333, 0.0, 0.2415], ["C", 0.6667, 0.1667, 0.2415], ["C", 0.8333, 0.5, 0.2415], ["C", 0.0, 0.8333, 0.2415], ["C", 0.0, 0.3333, 0.2415], ["H", 0.1667, 0.6667, 0.2656], ["H", 0.3333, 0.0, 0.2656], ["H", 0.1667, 0.1667, 0.2656], ["H", 0.3333, 0.5, 0.2656], ["H", 0.5, 0.8333, 0.2656], ["H", 0.5, 0.3333, 0.2656], ["H", 0.6667, 0.6667, 0.2656], ["H", 0.8333, 0.0, 0.2656], ["H", 0.6667, 0.1667, 0.2656], ["H", 0.8333, 0.5, 0.2656], ["H", 0.0, 0.8333, 0.2656], ["H", 0.0, 0.3333, 0.2656], ["N", 0.9352, 0.0367, 0.8257], ["O", 0.2594, 0.6361, 0.7573], ["O", 0.4661, 0.6959, 0.7048], ["O", 0.3502, 0.7155, 0.8607], ["O", 0.6627, 0.3403, 0.9638], ["O", 0.9233, 0.8167, 0.9215], ["Ti", 0.9763, 0.7185, 0.8858], ["O", 0.531, 0.8102, 0.773], ["O", 0.9803, 0.4954, 0.6564], ["O", 0.4888, 0.1949, 0.804], ["O", 0.3338, 0.8646, 0.9089], ["O", 0.5008, 0.2846, 0.7457], ["Ti", 0.0891, 0.2177, 0.8392], ["O", 0.081, 0.6292, 0.7082], ["O", 0.7281, 0.2246, 0.8043], ["Si", 0.489, 0.4279, 0.7403], ["Ti", 0.5922, 0.1835, 0.8403], ["O", 0.3096, 0.81, 0.8036], ["Si", 0.9916, 0.3303, 0.9477], ["Ti", 0.6343, 0.2763, 0.7701], ["O", 0.4892, 0.9872, 0.6561], ["O", 0.4849, 0.5425, 0.8621], ["O", 0.4754, 0.1567, 0.9137], ["Ti", 0.5366, 0.3315, 0.9348], ["O", 0.5824, 0.8912, 0.9027], ["Ti", 0.0045, 0.1947, 0.675], ["O", 0.3457, 0.6569, 0.6545], ["Ti", 0.3135, 0.1656, 0.8213], ["Ti", 0.3719, 0.5276, 0.6801], ["N", 0.3442, 0.3117, 0.9138], ["N", 0.1641, 0.8605, 0.9605], ["O", 0.3351, 0.1362, 0.6559], ["O", 0.4814, 0.2874, 0.8558], ["Ti", 0.7554, 0.6173, 0.7895], ["O", 0.4902, 0.9845, 0.9639], ["Ti", 0.0034, 0.9716, 0.7177], ["O", 0.9925, 0.4727, 0.9623], ["O", 0.669, 0.5213, 0.8223], ["Ti", 0.6207, 0.491, 0.8645], ["N", 0.2216, 0.2698, 0.8073], ["O", 0.1796, 0.3447, 0.6549], ["O", 0.7828, 0.8062, 0.786], ["Ti", 0.9438, 0.381, 0.8752], ["O", 0.1825, 0.982, 0.8095], ["Si", 0.7633, 0.7454, 0.9414], ["O", 0.8209, 0.832, 0.7254], ["Ti", 0.3536, 0.9863, 0.9395], ["O", 0.7531, 0.3189, 0.8627], ["Ti", 0.8904, 0.2248, 0.7398], ["O", 0.8616, 0.186, 0.9639], ["Ti", 0.9845, 0.9354, 0.7944], ["O", 0.638, 0.0211, 0.8427], ["O", 0.3369, 0.5708, 0.8041], ["O", 0.6498, 0.8445, 0.6556], ["Ti", 0.7001, 0.8775, 0.7502], ["O", 0.8071, 0.6537, 0.9642], ["O", 0.7094, 0.206, 0.7448], ["Si", 0.9454, 0.4904, 0.6924], ["O", 0.9876, 0.1415, 0.717], ["O", 0.4605, 0.4647, 0.962], ["Ti", 0.1319, 0.7713, 0.8188], ["O", 0.8039, 0.0511, 0.7713], ["O", 0.0504, 0.0096, 0.7584], ["O", 0.1722, 0.832, 0.6545], ["O", 0.67, 0.9657, 0.7165], ["O", 0.6332, 0.6735, 0.9175], ["Ti", 0.9226, 0.403, 0.8001], ["Ti", 0.5256, 0.7598, 0.9332], ["O", 0.9361, 0.272, 0.8334], ["O", 0.362, 0.1632, 0.9637], ["O", 0.9545, 0.3087, 0.9119], ["O", 0.0097, 0.0039, 0.9632], ["O", 0.3781, 0.6885, 0.9635], ["O", 0.4994, 0.4992, 0.6522], ["O", 0.3454, 0.5567, 0.9158], ["Ti", 0.2248, 0.4137, 0.7796], ["O", 0.2002, 0.1461, 0.8579], ["Si", 0.317, 0.4188, 0.9382], ["O", 0.8007, 0.4594, 0.7776], ["Si", 0.074, 0.9282, 0.9414], ["N", 0.0175, 0.351, 0.7713], ["O", 0.3657, 0.8643, 0.7036], ["Ti", 0.3306, 0.1707, 0.8899], ["N", 0.0028, 0.0373, 0.6606], ["O", 0.8, 0.6486, 0.6548], ["O", 0.1848, 0.0097, 0.9139], ["O", 0.968, 0.743, 0.7971], ["Si", 0.3685, 0.7177, 0.7857], ["Ti", 0.6672, 0.4941, 0.6765], ["O", 0.3296, 0.3962, 0.7507], ["O", 0.8457, 0.1778, 0.6549], ["Ti", 0.3268, 0.5465, 0.8734], ["Ti", 0.7896, 0.0803, 0.8155], ["O", 0.1135, 0.8113, 0.8577], ["O", 0.815, 0.6595, 0.868], ["N", 0.6888, 0.8314, 0.9611], ["N", 0.1601, 0.3501, 0.959], ["O", 0.1446, 0.3933, 0.8659], ["O", 0.9959, 0.5579, 0.8885], ["O", 0.8, 0.4932, 0.7025], ["O", 0.5055, 0.4664, 0.7047], ["O", 0.6453, 0.4405, 0.9045], ["Ti", 0.2936, 0.9716, 0.6791], ["Ti", 0.2622, 0.6664, 0.7166], ["O", 0.1659, 0.9653, 0.7066], ["O", 0.6518, 0.3463, 0.6543], ["O", 0.6136, 0.5577, 0.76], ["O", 0.419, 0.0372, 0.8579], ["Ti", 0.4527, 0.8967, 0.8763], ["Ti", 0.5462, 0.8782, 0.6848], ["O", 0.0421, 0.5638, 0.8209], ["O", 0.9315, 0.3414, 0.7063], ["O", 0.2217, 0.4802, 0.7046]]}, "definitions": "The barrier for holes is the channel's valence edge less the insulator's, and that for electrons is the insulator's conduction edge less the channel's. By our own rule, the glass's valence edge passes over one filled level for every 20 anions, which in oxides usually puts it 0.2 to 0.7 eV under the highest, and with nitrogen can put it further. Its conduction edge passes over up to as many empty levels that are spread over fewer than ten atoms.", "run_times": ["r²SCAN and HSE06 on the channel's crystal (8 atoms): 8 s on 16 vCPUs (Intel Xeon).", "melt, quench and vibrations of the glass with PET-MAD, 6 runs (102 atoms): 1,655 to 2,467 s each on 4 vCPUs (AMD EPYC).", "r²SCAN relaxation of the glass in the DFT code, 6 runs (102 atoms): 143 to 379 s each on 16 vCPUs (AMD EPYC, Intel Xeon).", "levels of the glass in the DFT code, once with HSE06 and twice with dielectric-dependent PBE0, 6 runs (102 atoms): 258 to 703 s each on 16 vCPUs (AMD EPYC, Intel Xeon).", "melt and quench of the insulator on the channel with PET-MAD, 10 runs (281 atoms): 1,160 to 2,213 s each on 16 vCPUs (AMD EPYC).", "r²SCAN relaxation of the stack in the DFT code, 10 runs (377 atoms): 191 to 463 s each on 16 vCPUs (AMD EPYC, Intel Xeon)."]}